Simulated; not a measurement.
{"property": "adsorption energy", "adsorbate": "GeH2", "adsorbate_name": "germylene", "adsorbate_formula": "H2Ge", "surface": "bare Cu(111)", "series": ["Adsorption of GeH2 on the metals, nitrides and oxides that meet in selective deposition, changing the surface"], "definition": "The energy of the slab with one adsorbate, less those of the relaxed clean slab and the free adsorbate, so that a negative one means binding. It has no zero-point, thermal or spin–orbit term.", "method": "Plane-wave PAW DFT, with a dipole correction and Gaussian smearing of 0.2 eV, extrapolated to none. r²SCAN+rVV10 relaxed the slabs at a cutoff of 570 eV with a shifted 2×2 mesh, and their energies are single points with a shifted 4×4 mesh. rev-vdW-DF2, vdW-DF2 and RPBE each relaxed the lowest structure and its references again, with no search of its own (so a looser form may be lower in it) and with the slab scaled to its own lattice, at 510 eV (570 for vdW-DF2). The free adsorbate is in a box, at Γ with 0.01 eV of smearing. The DFT code's cutoffs are the middle of a smooth edge, and its single points have its search for lower electronic states. The slab's runs have no spin.", "slab": "The slab was cut from the bulk crystal, with 4 atomic layers. The lowest 2 are held at the bulk's places. Its cell has 64 Cu, and one adsorbate on one side, which is 1.14 per nm².", "search": "The learned potential PET-MAD with D3 and another learned potential proposed poses from 208 starts and 24 further moves. DFT took a few steps in 12 trials, and went on to relax 6. The search was for the whole molecule, and didn't look for its reactions, whose products may lie much lower. Starts were put in contact, so a barrier may lie between the gas and a structure here.", "known_errors": "Against 21 measured energies of atoms, CH₃, CO and NO on late transition metals, most at a higher coverage than ours, r²SCAN+rVV10 failed our check. It missed them by 0.55 eV on average (23% of their mean), always binding too strongly, and changes between like cases by 0.14 eV (38%). The other methods' errors in the energies were 20% in rev-vdW-DF2, 8% in vdW-DF2 and 8% in RPBE. For CO and NO alone r²SCAN+rVV10's error was 51%, and it put CO on another site on 4 of 5 metals where it is measured on top. None of those adsorbates had Ge. Against the RPA on its own structures, on Cu, Ru, Mo and TiN, r²SCAN+rVV10 bound molecules more strongly by 0.42 eV on average (44%, in 38 cases), and atoms and radicals by 0.45 eV (12%, in 17). rev-vdW-DF2 did so by 21% and 13%. In 70 random cases, two searches that were at least as thorough as this one differed by over 0.05 eV in five (by up to 1.2 eV, or about 50%), and in a sixth only one of them found a minimum with the molecule whole. So a lower structure is missed in a few per cent or more. In 25 cases, 1.3 to 2 times the area moved the energy by 0.02 eV on average (1%), and 0.19 at most. On ten metallic faces two more held layers moved CO's and O's energies by 0.06 eV on average (2%), and by 0.13 at most.", "adsorption_energy_eV": {"r²SCAN+rVV10": -2.75, "rev-vdW-DF2": -2.36, "vdW-DF2": -1.6, "RPBE": -1.78}, "agreement": "The 4 functionals agree on the sign. They span 1.15 eV, or 42% of r²SCAN+rVV10's value.", "lower_product_from_another_start": {"about": "So in r²SCAN+rVV10 the whole adsorbate is at best metastable. The barrier to this wasn't calculated and may be high, and other products may lie lower.", "binding": "It is split into Ge (bonded to the surface's Cu) and 2 × H (bonded to the surface's Cu). Within the adsorbate 2 Ge–H bonds opened.", "energy_from_the_same_zero_eV": {"r²SCAN+rVV10": -3.27, "rev-vdW-DF2": -2.78, "vdW-DF2": -1.73, "RPBE": -2.1}}, "in_r²SCAN+rVV10": {"geometry": {"about": "A bond here is a distance within 0.4 Å of the sum of two covalent radii, or 0.3 Å with H.", "binding": "Its Ge is bonded to 3 Cu of the surface; 2 of its H are each bonded to 1 Cu of the surface.", "bonds_to_the_surface": {"adsorbate Ge (which had bonds to 2 H) to surface Cu": {"ang": [2.41, 2.55, 2.55], "bond_index_ICOBI": [0.42, 0.24, 0.24]}, "adsorbate H (which had bonds to 1 Ge) to surface Cu": {"ang": [1.66, 1.66], "bond_index_ICOBI": [0.13, 0.13]}}, "height_of_its_lowest_Ge_over_the_outermost_Cu_ang": 2.03, "its_most_changed_bonds_free_and_adsorbed_ang": {"Ge–H": [[1.584, 1.728], [1.584, 1.727]]}, "angles_free_and_adsorbed_deg": {"at its bonded Ge": [[90.3], [91.3]]}, "largest_move_in_the_slab_but_for_H_ang": {"Cu": 0.09}, "shortest_distance_to_its_periodic_images_ang": 7.6}, "parts_of_the_energy_eV": {"straining_the_slab": 0.07, "straining_the_adsorbate": 0.22, "joining_the_two_in_those_shapes": -3.04}, "rVV10's_term_within_the_whole_eV": -0.26, "bader_charges_e": {"net_on_the_adsorbate's_atoms": -0.14, "at_its_closest_bonds_before_and_after": {"adsorbate H (which had bonds to 1 Ge)": [-0.39, -0.32], "adsorbate Ge (which had bonds to 2 H)": [0.79, 0.49], "surface Cu": [-0.03, -0.09]}}, "dipole_of_the_free_adsorbate_debye": 0.22, "work_function_clean_and_covered_eV": [4.93, 4.86], "d_band_centre_of_the_clean_site_from_the_fermi_level_eV": {"Cu": -2.61}, "vibrations": {"about": "Harmonic and unscaled. The slab is fixed but for atoms bonded to the adsorbate (unless 6.5 or more times as heavy as their partner), so some modes are partly the slab's. The zero-point change is with all of it fixed. The adsorbed list has only modes with over 12% of their kinetic energy on the adsorbate, so it may lack the Cu–Ge stretching against the surface, in which mostly the slab's lighter atom moves. Modes against the surface are rough, and those under 100 cm⁻¹ aren't listed.", "free_per_cm": [1919, 1908, 938], "adsorbed_per_cm": [1292, 1279, 1048, 1007, 607, 294, 232, 171, 107], "change_of_zero_point_energy_on_adsorption_eV": 0.07}, "other_relaxed_structures": [{"binding": "Its Ge is bonded to 3 Cu of the surface; 1 of its H is bonded to 1 Cu of the surface.", "closest_bonds": ["adsorbate Ge (which had bonds to 2 H) to surface Cu, 2.33 Å", "adsorbate Ge (which had bonds to 2 H) to surface Cu, 2.34 Å"], "energy_from_the_same_zero_eV": -2.68}], "structure": {"about": "In Å, from the slab's nearest atom, with z along the outward normal.", "cell_ang": [[10.07, 0.0, 0.0], [-5.035, 8.721, 0.0], [0.0, 0.0, 23.0]], "adsorbate": ["Ge 1.32 0.95 1.97", "H 0.06 -0.19 1.65", "H 2.53 -0.23 1.65"], "nearest_atoms_of_the_slab": ["Cu 0.00 0.00 0.00", "Cu 2.62 0.00 0.01", "Cu 1.32 2.26 -0.05", "Cu 1.31 -2.18 -0.07", "Cu 3.85 -2.17 -0.07", "Cu -1.22 -2.17 -0.06", "Cu -2.49 0.03 -0.07", "Cu 5.11 0.03 -0.07", "Cu -1.21 2.23 -0.07", "Cu 3.84 2.23 -0.07"]}}, "as_the_other_functionals_relaxed_it": {"rev-vdW-DF2": {"lattice_longer_by_percent": 1.3, "bond_from_its_Ge_to_Cu_ang": 2.44}, "vdW-DF2": {"lattice_longer_by_percent": 5.4, "bond_from_its_Ge_to_Cu_ang": 2.54}, "RPBE": {"lattice_longer_by_percent": 3.2, "bond_from_its_Ge_to_Cu_ang": 2.48}}, "orbital_levels_from_the_vacuum_eV": {"about": "An empty level within 1.2 eV of the vacuum is left out.", "r²SCAN+rVV10": {"free_adsorbate": {"highest_filled": -6.16, "lowest_empty": -3.69}}}, "runs_below": "They are those on the slab with its adsorbate, and any that ran out of memory. The references' had like inputs, and are left out with their warnings. The first steps were stopped after six on purpose, which the DFT code can call a failure.", "run_times": ["relaxations with a learned potential, and not DFT (67 atoms): 15 s on one shared H100.", "search for poses with the learned potential PET-MAD-S 1.6.0 and D3 (67 atoms): 583 s on 16 vCPUs (AMD EPYC).", "r²SCAN+rVV10 first steps from several poses in the DFT code, 4 runs (67 atoms): 262 to 643 s each on 8 vCPUs (AMD EPYC, Intel Xeon).", "r²SCAN+rVV10 relaxation (67 atoms): 274 s on 8 vCPUs (AMD EPYC).", "r²SCAN+rVV10 forces at displaced structures, for vibrations, in the DFT code (67 atoms): 1,745 s on 8 vCPUs (AMD EPYC).", "r²SCAN+rVV10 single point, 5 runs (67 atoms): 343 to 1,192 s each on 8 vCPUs (AMD EPYC).", "rev-vdW-DF2 relaxation, 2 runs (67 atoms): 82 to 84 s each on 8 vCPUs (AMD EPYC).", "rev-vdW-DF2 single point, 2 runs (67 atoms): 85 to 130 s each on 8 vCPUs (AMD EPYC, Intel Xeon).", "vdW-DF2 relaxation, 2 runs (67 atoms): 127 to 139 s each on 8 vCPUs (AMD EPYC).", "vdW-DF2 single point, 2 runs (67 atoms): 84 to 87 s each on 16 vCPUs (AMD EPYC).", "RPBE relaxation, 2 runs (67 atoms): 62 to 71 s each on 8 vCPUs (AMD EPYC).", "RPBE single point, 2 runs (67 atoms): 63 to 66 s each on 16 vCPUs (AMD EPYC)."]}